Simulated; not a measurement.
{"formula": "Sr5Sn4", "space_group": "C2/m", "property": "optical response and colour of a metal", "method": {"name": "r²SCAN", "program": "dft", "known_error": "In our tests on 21 metals, its reflectance near 633 nm missed the measured one by 4 percentage points in the median, but by 19 to 28 in copper, TiN and AuAl₂, and in an earlier test by 38 in VN."}, "notes": ["The spectrum is that of independent particles, without local fields or spin–orbit coupling. The free electrons' damping isn't calculated, but taken as 0.1 eV. The transitions between bands are smeared by 0.1 eV, and their lifetimes, which would smooth peaks and dips, are left out.", "A reflectance is a flat surface's at normal incidence, and the colour is that of its mirror reflection in daylight. They and ε are means over polarisations. The film is free-standing and has that mean ε, and the sunlight is AM1.5G. The sphere is far smaller than the wavelength, and a value for a range is a mean over photon energy."], "structure": {"cell": {"a": 11.964, "b": 5.159, "c": 11.306, "beta": 111.88}, "sites": [["Sr", "2a", 0, 0, 0], ["Sr", "4i", 0.096, 0, 0.3935], ["Sr", "4i", 0.2429, 0, 0.8251], ["Sn", "4i", 0.3822, 0, 0.3893], ["Sn", "4i", 0.4505, 0, 0.1637]], "relaxed_in": "r²SCAN", "starting_structure": "a calculated one from the Alexandria database"}, "values": {"unscreened_plasma_energy_of_free_electrons_eV": null, "polarisation_of_plasmon_and_onset": "none, as they are those of the mean ε", "lowest_plasmon_eV": null, "interband_onset_eV": null, "reflectance_percent": {"450 nm": 49, "550 nm": 47, "633 nm": 46, "650 nm": 46}, "permittivity_at_633_nm": {"ε1": 7.7, "ε2": 17}, "interband_ε2": {"0.5 eV": 6.2, "0.75 eV": 7.3, "1 eV": 7.3, "1.25 eV": 12, "1.5 eV": 13, "2 eV": 17, "3 eV": 12, "5 eV": 5.1}, "colour_CIELAB": {"L*": 74, "a*": 0, "b*": -1, "C*": 1}, "sunlight_absorbed_by_an_opaque_piece_percent": 57, "daylight_through_a_10_nm_film_percent": 27, "width_of_hyperbolic_range_eV": 0.0, "absorption_of_a_small_sphere_in_water_um2_per_um3": {"400 to 700 nm": 14, "700 to 1350 nm": 3.5}, "mean_interband_ε2_from_800_to_2500_nm": 9.0}, "ground_state": {"method": "r²SCAN", "program": "dft", "energy_above_hull_meV_per_atom": 24, "magnetic_order": "none"}, "notes_on_the_results": {"notes": ["In this method it is a semimetal, whose few free carriers depend on how the Fermi level is smeared. Their plasma energy comes out about 1.5 eV (1.9 along b, 1.4 at 12° from a and 0.9 at 10° from c), which is too rough to count as a value, and the plasmon gets none either.", "Up to 8 eV, the mean ε₂ of the transitions between bands has a local peak of 18 at 1.9 eV. It is already over 1 at 0.3 eV, the lowest energy that is looked at, so no onset is given.", "At 633 nm, by axis, ε is −1.3 + 29i along c, 11 + 6.8i along b and 13 + 16i perpendicular to the bc plane. Depending on the polarisation, the reflectance runs from 34 to 60%, a contrast of 27 points by the unrounded values.", "The absorption of a small sphere of it in water has no strong, clear peak between 0.5 and 5 eV, but rises to 97 μm² per μm³ by 5 eV. The sphere's plasmon needs ε₁ near −3.5 and a small ε₂.", "From 1.94 eV to 3.67 eV, ε₁ is negative for one polarisation and positive for another, and that is the widest of several such stretches. But to count as hyperbolic it has to be larger in size than ε₂ in both, and no such range is 0.05 eV wide. Within that stretch it comes nearest at 2.84 eV, where ε is −5.0 + 13i at 24° from c and 4.9 + 13i along b."]}, "run_times": {"this_property": ["r²SCAN single point with independent-particle optics (9 atoms, 200 k-points, 100-point k-mesh for the optics, 165 bands, k·p interpolation between the k-points): 2.0 min on 4 vCPUs (AMD EPYC)."]}}